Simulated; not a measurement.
{"formula": "HoTiGe", "space_group": "P4/nmm", "property": "Bader charges", "method": {"name": "r²SCAN, with Bader's analysis of the density", "program": "our DFT code", "known_error": "In our tests on ten compounds of lanthanides with 4f in the core, our DFT code's charge on the lanthanide was 0.03 to 0.08 e higher than VASP's, and no other element's differed by more."}, "notes": ["A Bader charge is not an oxidation state: in a salt it's usually smaller, and in an alloy it also counts how the atoms share the space.", "Our own script averages the atoms' charges, and gives any maximum of the density on a bond between two like atoms of a non-metal or metalloid to those atoms.", "Electrons between the atoms, as in an electride, count as an atom's unless the density has a maximum there.", "The remaining notes are on the crystal's structure and ground state.", "Ho is calculated as trivalent, with its 4f electrons held in the core, so their moment and levels are left out. Its PAW file is pslibrary's, regenerated with an added f projector that was set by agreement with VASP.", "r²SCAN can give a metal moments that are too large, or that the real one lacks, and can choose the wrong order."], "caution": "The crystal's structure or ground state is in some doubt; see the notes after the results.", "values": {"mean_charges_e": {"Ho": 1.41, "Ti": 0.76, "Ge": -2.17}, "mean_basin_volumes_Å3": {"Ho": 18.2, "Ti": 14.3, "Ge": 29.5}}, "structure": {"origin_choice": 2, "cell": {"a": 4.024, "c": 7.67}, "sites": [["Ho", "2c", 0.25, 0.25, 0.3476], ["Ti", "2a", 0.75, 0.25, 0], ["Ge", "2c", 0.25, 0.25, 0.7555]], "relaxed_in": "r²SCAN", "starting_structure": "a measured one from the Crystallography Open Database"}, "ground_state": {"method": "r²SCAN", "program": "our DFT code", "energy_above_hull_meV_per_atom": 0, "magnetic_order_without_4f_moments": "ferromagnetic"}, "notes_on_the_results": {"notes": ["The remaining notes are on the crystal's structure and ground state.", "Learned potentials relaxed some other structures of this formula and put them higher, and DFT didn't calculate them, so one may still be lower.", "A non-collinear magnetic order, of which none was calculated, is likely to be lower."]}, "run_times": {"this_property": ["Our DFT code, r²SCAN single point with Bader charges (6 atoms, 720 k-points, spin-polarised): 41 s on 4 vCPUs (AMD EPYC)."]}}